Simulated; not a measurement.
{"formula": "C", "crystal": "diamond", "space_group": "Fd-3m", "property": "how much a point defect lowers the lattice thermal conductivity", "of": {"defect": "Mn between the atoms", "charge": 1, "unpaired_electrons": 0, "masses_amu": {"Mn": 54.9}, "1e20_per_cm3_as_percent_of_the_atoms": 0.056}, "series": ["Defects between the atoms in diamond, at a charge of +1, as scatterers of heat", "Mn between the atoms in diamond, at each charge, as a scatterer of heat", "Mn between the atoms in different crystals, at a charge of +1, as a scatterer of heat"], "method": {"programs": "VASP 6.6.1 for the forces, phono3py 4.13 for three-phonon scattering and the Boltzmann equation, FourPhonon 1.3 for four-phonon scattering, and our own scripts for the sum over the three lowest branches, isotope scattering (by Tamura's formula), relaxations, force constants and T-matrix", "steps": ["The defect's spin and starting structure were taken from a separate search of ours in VASP, among several structures. By that search's energies in r²SCAN, set against HSE06's band edges, this is its stable charge for Fermi levels from 0 to 1.92 eV above the valence-band top, in a gap of 5.3 eV.", "It was relaxed in r²SCAN in supercells of 64 and 216 sites, and from r²SCAN's structure in HSE06 and in PBEsol in 64, each at that method's own lattice constants, in a uniform background charge. Since one k-point can distort a defect in the small supercell, r²SCAN relaxed it there with 4 symmetric ones, and the force that one alone then leaves was taken out of the other two methods' relaxations. Its distances and stretching constants are given for the large supercell in r²SCAN, and for the small one in the other two.", "In each of those, force constants were calculated for the guest and its first neighbours, and for any far-moved or spin-bearing atoms and their neighbours, by moves of ±0.02 Å, with symmetry used for equivalent atoms. HSE06 and PBEsol take the change from the small supercell to the large one from r²SCAN. Further out, to about 7 Å, the change in the force constants comes from the defect's strain and the pure crystal's third-order constants.", "Each phonon's rate of scattering is the T-matrix's, which holds to all orders for one defect in an endless crystal (after Mingo and others, 2010). It's averaged over the defect's orientations, multiplied by the concentration, and added to the phonon's other rates. A rate that is given for a frequency is a weighted mean over the phonons within about 12% of it, each scaled to it as the fourth power (or within about 20% and as the square, for the pure crystal's). So near a sharp resonance it can be far from the rate at that very frequency. Mass and bonds interfere, so their separate parts don't add up to the whole. A resonance here is a frequency at which one scattering channel's phase shift rises through an odd multiple of π/2, where that channel scatters as strongly as it can. It may be sharp or very broad, and is counted only if the shift goes on by at least 0.1π before it falls back. The shifts are found with the crystal's spectrum smoothed over about 0.2% of its highest frequency, so a resonance that needs a sharper feature of that spectrum, such as a flat band's edge, isn't counted. In 200 tests on coarser grids of frequencies and wavevectors, 96% gave the same result within 3%. In the others the lowest resonance moved by up to 60%, or was found on only one grid.", "The pure crystal was relaxed in each method, at 0 K and with no thermal expansion. HSE06's was relaxed in r²SCAN with the hybrid's change in the forces and stress added, as found in a supercell of 64 atoms.", "Its harmonic force constants come from moving each atom by ±0.02 Å, in r²SCAN in a supercell of 216 atoms. HSE06's and PBEsol's are those, plus the method's own difference from r²SCAN in 64 atoms. Each supercell has one k-point, away from Γ, and a cutoff of 420 eV.", "Its third- and fourth-order constants were fitted to the forces in small, randomly shaken supercells, in r²SCAN and in PBEsol. HSE06 has no fit of its own. It takes r²SCAN's, with the third order multiplied by 1.06, the ratio of the two methods' cubic forces in one shaken supercell.", "The conductivity is the lattice's alone, with three-phonon, four-phonon and natural isotope scattering, and is a mean over directions unless one is named. Relaxation times were summed over a mesh of 29,791 wavevectors, except in the three lowest branches, which our own script summed over 6,000 distinct ones that crowd towards Γ. There the three- and four-phonon rates are interpolated, with the three-phonon ones near Γ calculated on meshes two and four times as fine. For longer waves than were calculated, both are taken to fall as the square of the frequency. What the full solution of the Boltzmann equation adds to the relaxation times' result was taken from a mesh of 9,261 wavevectors, and the tunnelling between branches was added."], "known_error": "This method missed our pass mark against measurements at 300 K. For 11 impurities that give few free carriers, r²SCAN's added thermal resistivity is typically off by a factor of 1.6, either way, where the mark was 1.5. The worst three are off by 2.5 to 3, and the conductivity itself typically by 22%. Of 21 pairs of their samples that differ clearly, 15 are in the right order. A twelfth impurity gave no result. No interstitial is in that check. It's much worse for dopants that give free carriers. For five in Si, 3C-SiC and GaN, the measured added resistivity is typically four times r²SCAN's, and can be far more, probably because the carriers' own scattering is left out. So these values aren't those of a crystal with that many free carriers. The change in the force constants is cut off beyond the nearest atoms, in every method alike. Against r²SCAN's own forces for a frozen sound wave, on ten dopants, that put the bonds' part of the scattering off by about 10% in the middle of the acoustic band, and by a typical factor of 1.5 (2.7 at worst) at the lowest frequencies tested, either way. Against published calculations of 12 defects, r²SCAN's added resistivity is within 40% for nine. For three shallow dopants it's about two to four times smaller than theirs, which we haven't explained."}, "results": {"r²SCAN": {"mean_conductivity_at_300_K_without_free_carriers_W_per_m_K": {"pure": 2250, "1e17 per cm³": 2210, "1e18 per cm³": 1950, "1e19 per cm³": 1060, "1e20 per cm³": 299, "1e21 per cm³": 78.3}, "defects_per_cm3_that_lower_it_by": {"a tenth": 6.8e+17, "half": 8.6e+18}, "with_1e20_defects_per_cm3": {"fall_at_300_K_percent": 87, "added_thermal_resistivity_at_300_K_m_K_per_kW": 2.9, "conductivity_at_300_K_with_part_of_the_scattering_W_per_m_K": {"the change of the bonds alone, as if the guest had no mass": 328}, "other_conductivities_W_per_m_K": {"at 200 K": {"pure": 4770, "with_defects": 427}, "at 400 K": {"pure": 1540, "with_defects": 281}, "at 600 K": {"pure": 964, "with_defects": 272}, "with boundaries that limit free paths to 20 nm, at 300 K": {"pure": 77.9, "with_defects": 53.2}, "with boundaries that limit free paths to 100 nm, at 300 K": {"pure": 314, "with_defects": 113}, "with boundaries that limit free paths to 1000 nm, at 300 K": {"pure": 1220, "with_defects": 167}}, "below_which_half_of_the_heat_is_carried_by_relaxation_times_at_300_K": {"frequency_THz": {"pure": 14}, "free_path_nm": {"pure": 500}}, "mean_scattering_rates_of_phonons_at_300_K_per_ns": {"4 THz": {"by_the_defects": 20, "by_their_bonds_alone": 15, "in_the_pure_crystal": 4.3}, "6 THz": {"by_the_defects": 780, "by_their_bonds_alone": 460, "in_the_pure_crystal": 8.7}, "8 THz": {"by_the_defects": 310, "by_their_bonds_alone": 390, "in_the_pure_crystal": 13}, "12 THz": {"by_the_defects": 230, "by_their_bonds_alone": 220, "in_the_pure_crystal": 19}, "16 THz": {"by_the_defects": 220, "by_their_bonds_alone": 230, "in_the_pure_crystal": 21}, "24 THz": {"by_the_defects": 190, "by_their_bonds_alone": 200, "in_the_pure_crystal": 40}}}, "lowest_resonance": {"frequency_THz": 6.0}, "the_guest's_neighbours": [{"to": "1 C", "distance_Å": 1.75, "stretching_constant_eV_per_Å2": 22.0}, {"to": "3 C", "distance_Å": 1.77, "stretching_constant_eV_per_Å2": 23.7}, {"to": "3 C", "distance_Å": 1.91, "stretching_constant_eV_per_Å2": 14.4}, {"to": "3 C", "distance_Å": 1.98, "stretching_constant_eV_per_Å2": 13.8}], "principal_stiffnesses_against_moving_that_atom_alone_eV_per_Å2": {"Mn": [57.7, 62.1, 62.1]}}, "HSE06": {"mean_conductivity_at_300_K_without_free_carriers_W_per_m_K": {"pure": 2510, "1e17 per cm³": 2460, "1e18 per cm³": 2140, "1e19 per cm³": 1140, "1e20 per cm³": 321, "1e21 per cm³": 83.9}, "defects_per_cm3_that_lower_it_by": {"a tenth": 6.2e+17, "half": 8e+18}, "with_1e20_defects_per_cm3": {"fall_at_300_K_percent": 87, "added_thermal_resistivity_at_300_K_m_K_per_kW": 2.7, "conductivity_at_300_K_with_part_of_the_scattering_W_per_m_K": {"the change of the bonds alone, as if the guest had no mass": 352}, "other_conductivities_W_per_m_K": {"at 200 K": {"pure": 5440, "with_defects": 461}, "at 400 K": {"pure": 1700, "with_defects": 302}, "at 600 K": {"pure": 1060, "with_defects": 295}, "with boundaries that limit free paths to 20 nm, at 300 K": {"pure": 79.3, "with_defects": 54.6}, "with boundaries that limit free paths to 100 nm, at 300 K": {"pure": 323, "with_defects": 117}, "with boundaries that limit free paths to 1000 nm, at 300 K": {"pure": 1300, "with_defects": 174}}, "below_which_half_of_the_heat_is_carried_by_relaxation_times_at_300_K": {"frequency_THz": {"pure": 14}, "free_path_nm": {"pure": 580}}, "mean_scattering_rates_of_phonons_at_300_K_per_ns": {"4 THz": {"by_the_defects": 17, "by_their_bonds_alone": 11, "in_the_pure_crystal": 3.3}, "6 THz": {"by_the_defects": 720, "by_their_bonds_alone": 160, "in_the_pure_crystal": 6.9}, "8 THz": {"by_the_defects": 290, "by_their_bonds_alone": 670, "in_the_pure_crystal": 11}, "12 THz": {"by_the_defects": 310, "by_their_bonds_alone": 270, "in_the_pure_crystal": 17}, "16 THz": {"by_the_defects": 210, "by_their_bonds_alone": 230, "in_the_pure_crystal": 19}, "24 THz": {"by_the_defects": 190, "by_their_bonds_alone": 190, "in_the_pure_crystal": 38}}}, "lowest_resonance": {"frequency_THz": 6.2}, "the_guest's_neighbours": [{"to": "1 C", "distance_Å": 1.74, "stretching_constant_eV_per_Å2": 20.7}, {"to": "3 C", "distance_Å": 1.74, "stretching_constant_eV_per_Å2": 25.5}, {"to": "3 C", "distance_Å": 1.89, "stretching_constant_eV_per_Å2": 16.9}, {"to": "3 C", "distance_Å": 1.95, "stretching_constant_eV_per_Å2": 15.9}], "principal_stiffnesses_against_moving_that_atom_alone_eV_per_Å2": {"Mn": [60.1, 65.3, 65.3]}}, "PBEsol": {"mean_conductivity_at_300_K_without_free_carriers_W_per_m_K": {"pure": 2220, "1e17 per cm³": 2180, "1e18 per cm³": 1920, "1e19 per cm³": 1050, "1e20 per cm³": 289, "1e21 per cm³": 72.8}, "defects_per_cm3_that_lower_it_by": {"a tenth": 6.8e+17, "half": 8.7e+18}, "with_1e20_defects_per_cm3": {"fall_at_300_K_percent": 87, "added_thermal_resistivity_at_300_K_m_K_per_kW": 3.0, "conductivity_at_300_K_with_part_of_the_scattering_W_per_m_K": {"the change of the bonds alone, as if the guest had no mass": 324}, "other_conductivities_W_per_m_K": {"at 200 K": {"pure": 4770, "with_defects": 398}, "at 400 K": {"pure": 1510, "with_defects": 277}, "at 600 K": {"pure": 934, "with_defects": 269}, "with boundaries that limit free paths to 20 nm, at 300 K": {"pure": 79.5, "with_defects": 54.6}, "with boundaries that limit free paths to 100 nm, at 300 K": {"pure": 319, "with_defects": 116}, "with boundaries that limit free paths to 1000 nm, at 300 K": {"pure": 1210, "with_defects": 169}}, "below_which_half_of_the_heat_is_carried_by_relaxation_times_at_300_K": {"frequency_THz": {"pure": 14}, "free_path_nm": {"pure": 490}}, "mean_scattering_rates_of_phonons_at_300_K_per_ns": {"4 THz": {"by_the_defects": 42, "by_their_bonds_alone": 32, "in_the_pure_crystal": 4.1}, "6 THz": {"by_the_defects": 610, "by_their_bonds_alone": 500, "in_the_pure_crystal": 8.2}, "8 THz": {"by_the_defects": 220, "by_their_bonds_alone": 190, "in_the_pure_crystal": 13}, "12 THz": {"by_the_defects": 220, "by_their_bonds_alone": 210, "in_the_pure_crystal": 19}, "16 THz": {"by_the_defects": 210, "by_their_bonds_alone": 220, "in_the_pure_crystal": 22}, "24 THz": {"by_the_defects": 200, "by_their_bonds_alone": 190, "in_the_pure_crystal": 42}}}, "lowest_resonance": {"frequency_THz": 5.2}, "the_guest's_neighbours": [{"to": "1 C", "distance_Å": 1.74, "stretching_constant_eV_per_Å2": 23.1}, {"to": "3 C", "distance_Å": 1.76, "stretching_constant_eV_per_Å2": 24.0}, {"to": "3 C", "distance_Å": 1.9, "stretching_constant_eV_per_Å2": 15.0}, {"to": "3 C", "distance_Å": 1.96, "stretching_constant_eV_per_Å2": 14.1}], "principal_stiffnesses_against_moving_that_atom_alone_eV_per_Å2": {"Mn": [57.7, 61.9, 61.9]}}}, "agreement": "At 300 K, 1e20 of these defects per cm³ lower the mean conductivity by 87% in r²SCAN, 87% in HSE06 and 87% in PBEsol. So the methods agree closely on the added resistivity, whose largest value is 1.11 times the smallest. The lowest resonance is at 6.0 THz in r²SCAN, 6.2 THz in HSE06 and 5.2 THz in PBEsol.", "structure": {"host": {"cell_in_Å": {"r²SCAN": {"a": 3.561}, "HSE06": {"a": 3.543}, "PBEsol": {"a": 3.555}}, "sites_in_r²SCAN": [["C", "8a", 0.125, 0.125, 0.125]], "origin_choice": 2, "starting_structure": "a measured one from the Crystallography Open Database"}, "the_guest's_place_in_r²SCAN_as_fractions_of_the_cell": [0.859, 0.358, 0.893], "nearby_atoms_in_r²SCAN_in_Å_from_the_guest_with_x_along_a_and_y_in_the_plane_of_a_and_b": [["Mn", 0.0, 0.0, 0.0], ["C", 1.0, 1.01, -1.01], ["C", 1.17, -0.78, 1.07], ["C", -0.79, -1.07, -1.17], ["C", -1.08, 1.16, 0.78], ["C", 0.22, -0.04, 1.89], ["C", -0.05, -1.89, -0.23], ["C", -1.9, 0.22, 0.04], ["C", 1.97, 0.06, 0.01], ["C", -0.02, 1.97, -0.06], ["C", 0.06, -0.01, -1.98]]}, "notes": {"on all the methods": ["These values are for this defect alone, spread at random, with no clusters or precipitates. The higher concentrations may be far more than the crystal can dissolve.", "A charged defect comes with free carriers or with other defects that balance its charge, and their own scattering is left out, as is any heat that carriers conduct. For a shallow dopant, the free carriers can scatter more than the dopant does.", "Spin–orbit coupling is left out.", "In r²SCAN, the added resistivity at 1e20 per cm³ changes by 0.99% without the finest mesh of wavevectors, by relaxation times.", "In the small supercell, one k-point leaves a force of up to 0.56 eV/Å in r²SCAN on the structure that was relaxed with several. So the defect feels its periodic images strongly there, and the other methods' differences from r²SCAN are less sure.", "The pure crystal's own force constants and scattering rates were calculated once beforehand, in 65 core-hours, which the runs below leave out.", "VASP prints its BRMIX warning once in a charged cell's first, rough run, since that starts from neutral atoms' density. That one is harmless."], "on PBEsol": ["One distortion of the atoms around the defect is nearly unstable, with 3.6% of its stiffness in the pure crystal. Small errors in the force constants then matter much, so these values are rough."]}, "run_times": ["r²SCAN relaxation in VASP (65 atoms): 769 s on 32 vCPUs (AMD EPYC).", "r²SCAN relaxation in VASP, 2 runs (65 to 217 atoms): 101 to 1,495 s each on 16 vCPUs (AMD EPYC).", "r²SCAN force constants in VASP, 7 runs (65 to 217 atoms): 816 to 2,068 s each on 16 vCPUs (AMD EPYC, Intel Xeon).", "the change in the force constants, and the supercell's stability, 5 runs: 1 to 3 s each on 4 vCPUs (AMD EPYC, Intel Xeon).", "the T-matrix, and the Boltzmann equation in phono3py, 3 runs: 286 to 381 s each on 16 vCPUs (AMD EPYC, Intel Xeon).", "the scattering's phase shifts, for any resonances, 3 runs: 65 to 102 s each on 16 vCPUs (AMD EPYC, Intel Xeon).", "HSE06 relaxation in VASP (65 atoms): 473 s on 16 vCPUs (AMD EPYC).", "HSE06 force constants in VASP (65 atoms): 1,624 s on 16 vCPUs (Intel Xeon).", "PBEsol relaxation in VASP (65 atoms): 60 s on 16 vCPUs (Intel Xeon).", "PBEsol force constants in VASP (65 atoms): 471 s on 16 vCPUs (AMD EPYC)."]}